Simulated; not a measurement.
{"formula": "Y4Al2O9", "space_group": "P2_1/c", "property": "point defect", "of": {"defect": "O vacancy", "site": ["O", "4e", 0.3185, 0.7228, 0.3824]}, "method": {"name": "HSE06 supercell at one k-point, with the atoms held where r²SCAN left them after a search in PBEsol, and corrected for its size", "program": "VASP 6.6.1, with our DFT code for the band gap and the permittivities, and pydefect 0.10.1 for the correction", "known_error": "Seven anion vacancies' levels were 0.5 eV from measured ones on average."}, "notes": ["Charges from +2 to 0 were calculated, in a supercell of 120 atoms whose images lie 11.2 Å apart. There, at one mean-value k-point, away from Γ, VASP relaxed ten defect structures with PBEsol, and then, with r²SCAN, the best at each charge that the defect held. A relaxation stops, often at its first step in the second functional, once it is predicted to gain under 4 meV more in the first or 8 meV in the second, and that gain is counted. One that runs out of steps may have up to 50 meV left. The size correction (after Kumagai and Oba) uses a static permittivity of 12.4 to 14.3 by axis. Of three sites it is on the one that is lowest at a charge of +2, by 0.29 and 0.42 eV in PBEsol. Its other charges were started only there, and on another site its levels may differ. Of the nine sites that O has, only three were calculated.", "Only the nearest neighbours are listed, so longer bonds may be left out.", "The remaining notes are on the crystal's structure and ground state.", "The gap in r²SCAN is typically 20 to 30% too narrow, by our tests."], "caution": "Some of these results are doubtful; see the notes after them.", "values": {"host_band_gap_eV": 6.13, "stable_charges": [2, 0], "further_charges_may_be_stable": true, "transition_levels": [{"charges": "+2/0", "above_valence_band_eV": 3.85, "below_conduction_band_eV": 2.28}]}, "structure": {"cell": {"a": 7.347, "b": 10.415, "c": 11.135, "beta": 108.35}, "sites": [["Y", "4e", 0.0852, 0.117, 0.4117], ["Y", "4e", 0.2321, 0.6118, 0.7131], ["Y", "4e", 0.2764, 0.0941, 0.8051], ["Y", "4e", 0.4092, 0.6326, 0.0587], ["Al", "4e", 0.0883, 0.6801, 0.3842], ["Al", "4e", 0.4551, 0.1748, 0.1243], ["O", "4e", 0.0258, 0.5244, 0.3293], ["O", "4e", 0.0332, 0.2286, 0.7477], ["O", "4e", 0.1134, 0.7366, 0.5366], ["O", "4e", 0.1891, 0.0033, 0.6064], ["O", "4e", 0.3185, 0.7228, 0.3824], ["O", "4e", 0.3218, 0.2366, 0.9779], ["O", "4e", 0.3334, 0.0002, 0.3911], ["O", "4e", 0.4329, 0.0104, 0.1414], ["O", "4e", 0.4759, 0.2418, 0.7659]], "relaxed_in": "r²SCAN", "starting_structure": "a calculated one from the Materials Project"}, "ground_state": {"method": "r²SCAN", "program": "our DFT code", "energy_above_hull_meV_per_atom": 22, "magnetic_order": "none"}, "notes_on_the_results": {"notes": ["VASP then ran HSE06 on three of the defect's structures and on the perfect cell, with the atoms held. Those are the states that were stable in r²SCAN or might become so, and the hybrid hasn't tested any other charge. The valence-band top is the perfect cell's highest level, moved by r²SCAN's step from its k-point to the true top, and the gap of 6.1 eV is HSE06's by our DFT code.", "As the Fermi level rises through the gap, the defect's charge goes from +2 to 0. (+2/0) lies 3.85 eV above the valence-band top and 2.28 eV below the conduction-band bottom. It takes more than one electron at once (negative U), and there the charge +1 lies 0.39 eV higher. No negative state was found to be stable in the gap.", "Counting from the valence-band top, the study from r²SCAN's energies, in the same gap, has (+2/0) at 3.84 eV.", "At a charge of +2, one O atom nearby moves 1.4 Å towards the site, and then has 2 Al at 1.75 to 1.81 Å and 1 Y at 2.32 Å. At a charge of 0, its 2 nearest Al (at first 1.76 Å away) move about 0.3 Å inwards.", "No run was made at a negative charge, since the search stops where PBEsol shows no level of the defect's own for more electrons, so such a state isn't ruled out.", "HSE06 often makes so wide a gap too narrow, by a few tenths of an eV or, in the widest, by over 2 eV, so levels may lie further from one edge or both than is given, and one just inside the true gap may be missed.", "Another form of this crystal is 2 meV per atom lower, so this one may be unstable to a distortion that this supercell can't hold."]}, "run_times": {"this_property": ["Our DFT code, r²SCAN single point (60 atoms, 12 k-points): 17 s on 16 vCPUs (AMD EPYC).", "Our DFT code, HSE06 single point with band energies (60 atoms, 6 k-points, bands at 1 k-point): 2.3 min on 32 vCPUs (AMD EPYC).", "Our DFT code, r²SCAN single point with band energies (60 atoms, 36 k-points, bands at 4 k-points): 21 s on 16 vCPUs (AMD EPYC).", "Our DFT code, r²SCAN DFPT Γ-point phonons, permittivity and Born charges with their ground state (60 atoms, 12 k-points, further k-points of its own for the field's response): 6.9 min on 16 vCPUs (AMD EPYC).", "pydefect, finite-size charge corrections, 10 runs: 2 to 4 s each on 4 vCPUs (AMD EPYC), summing to 32 s.", "Its runs, timed or not, include those on the perfect crystal, and the semilocal search for the defect's structures."]}}